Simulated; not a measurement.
{"formula": "MgNiPtO4", "space_group": "Imma", "property": "magnetic ground state among collinear orders", "method": {"name": "r²SCAN+U (U = 2.4 eV on Ni)", "program": "dft", "known_error": "On oxides and halides with a U in our tests, it told rightly whether a magnet has a net moment or is an antiferromagnet in 158 of 184, missed measured ordered moments by 0.3 μB on average, and gave an order to 10 of 11 that really have none. Its competing phases and elements may have used one too. Put on one zero, their energies agreed within 0.13 meV per atom in nine of ten, but about one magnetic run in fifty ended in another state."}, "notes": ["The moments are spins alone, and a site's is that within a sphere whose radius is about 0.4 of its atom's shortest bond.", "A label such as O1 counts that element's sites, in the structure's order.", "The values with spin–orbit coupling rest on a further run, with no atom moved and the spins started along c. All the others leave it out.", "In our tests on oxides of divalent Mn or Ni, the gap in r²SCAN with a U was mostly too narrow, by up to 1.8 eV."], "caution": "Some of these results are doubtful; see the notes after them.", "structure": {"cell": {"a": 5.896, "b": 6.112, "c": 8.602}, "sites": [["Mg", "4e", 0, 0.25, 0.6409], ["Ni", "4c", 0.25, 0.25, 0.25], ["Pt", "4a", 0, 0, 0], ["O", "8h", 0, 0.0182, 0.2349], ["O", "8i", 0.2266, 0.25, 0.0032]], "relaxed_in": "r²SCAN+U (U = 2.4 eV on Ni)", "starting_structure": "a calculated one from the Alexandria database"}, "values": {"magnetic_order": "antiferromagnetic", "kind_of_order_is_decided_in_this_method": true, "net_moment_μB_per_formula_unit": 0.0, "site_moments_μB": {"Ni": [1.69, -1.69], "O1": [0.09, -0.09], "O2": [0.04, -0.04]}, "with_spin_orbit": {"sizes_of_spin_moments_μB": {"Ni": 1.69}}, "without_it_on_the_same_k_points": {"sizes_of_spin_moments_μB": {"Ni": 1.69}}, "list_of_orders": [{"order": "the ground state's order (spins opposed in none of the Ni–Ni pairs at 2.95 Å, all at 5.28 Å and none at 6.11 Å)", "energy_meV_per_magnetic_atom": -3.6}, {"order": "spins opposed in none of the Ni–Ni pairs at 2.95 Å, half at 5.28 Å and all at 6.11 Å", "energy_meV_per_magnetic_atom": -2.5}, {"order": "spins opposed in half of the Ni–Ni pairs at 2.95 Å, half at 5.28 Å and all at 6.11 Å", "energy_meV_per_magnetic_atom": -1.4}, {"order": "spins opposed in half of the Ni–Ni pairs at 2.95 Å, half at 5.28 Å and none at 6.11 Å", "energy_meV_per_magnetic_atom": -0.7}, {"order": "parallel spins", "energy_meV_per_magnetic_atom": 0}, {"order": "spins opposed in all of the Ni–Ni pairs at 2.95 Å, none at 5.28 Å and none at 6.11 Å", "energy_meV_per_magnetic_atom": 2.5}]}, "ground_state": {"method": "r²SCAN+U", "program": "dft", "energy_above_hull_meV_per_atom": 4}, "notes_on_the_results": {"notes": ["By their coarse meshes of k-points, the list's energies can be several meV off.", "Spins are parallel out to 2.95 Å, and opposed in all of the Ni–Ni pairs at 5.28 Å and in none at 5.90 Å. The spins form alternating (001) layers, 4.3 Å apart.", "This is the lowest state found from nine collinear starts. The list's distances and energies, per Ni, are from rougher runs with fewer k-points, on the structure relaxed from parallel spins. With the full k-points, and relaxed only where that promised a gain, this state lies 3.6 meV per Ni below parallel spins. Relaxing this order promised next to no gain, so its structure is the one to which the parallel start relaxed. The list leaves out further states, from +3.5 up."]}}